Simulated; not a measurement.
{"formula": "GaAsO4", "space_group": "C222_1", "property": "surface energy and band edges", "of": {"face": "(1 1 0)", "termination": "GaO, with O at 0.23 Å beneath it as cut"}, "method": {"name": "r²SCAN on a slab, with HSE06 for the band edges that are marked so", "program": "dft", "known_error": "In our tests on ten faces, ionisation energies were on average 0.4 eV off in HSE06 and 0.8 in r²SCAN, and up to 1.1 and 1.7 too low (MgO), and seven faces' affinities 0.3 and 0.4 eV off on average, and up to 0.9 and 1.2; the surface energy is untested."}, "notes": ["The cut parts groups that share a corner in the crystal, and leaves the bridging O on only one of them. Such a face may bond again in a way that wasn't found, and lie much lower.", "The band edges are the crystal's own, and leave out the face's states in the gap.", "The cut breaks 5.6 Ga–O (1.83 Å) bonds per nm², for the two new faces together.", "The slab is bare and stoichiometric. A learned potential (PET-OMat) chose its cut and starting positions, from which r²SCAN relaxed it, with its middle held. A reconstruction may have been missed.", "The remaining notes are on the crystal's structure and ground state.", "A real form can lie above another if it is made at high pressure or temperature. DFT can also misrank two forms, as r²SCAN puts rutile above anatase, and hcp Co above bcc.", "The gap in r²SCAN is typically 20 to 30% too narrow, by our tests."], "caution": "Some of these results are doubtful; see the notes after them.", "structure": {"cell": {"a": 7.045, "b": 7.067, "c": 7.144}, "sites": [["Ga", "4a", 0.1755, 0, 0], ["As", "4b", 0, 0.3291, 0.25], ["O", "8c", 0.0215, 0.2025, 0.0515], ["O", "8c", 0.1922, 0.4671, 0.282]], "relaxed_in": "r²SCAN", "starting_structure": "a calculated one from the Materials Project", "slab": {"atoms": 60, "thickness_A": 24.9, "surface_cell": {"a": 4.99, "b": 7.14, "gamma": 90.0}}}, "values": {"surface_energy_J_per_m2": 0.83, "ionisation_energy_eV": 9.12, "electron_affinity_eV": 4.96, "ionisation_energy_hse06_eV": 10.03, "electron_affinity_hse06_eV": 4.59, "gap_at_face_eV": 3.96, "filled_surface_states_above_valence_top_eV": 0.2, "tensile_surface_stress_averaged_over_directions_N_per_m": -0.4, "outer_atoms_move_out_from_slab_middle_A": {"Ga": -1.53, "O": -1.18}}, "ground_state": {"method": "r²SCAN", "program": "dft", "energy_above_hull_meV_per_atom": 13, "magnetic_order": "none"}, "notes_on_the_results": {"notes": ["Relaxing moves Ga atoms by up to 1.6 Å, so the values are of a face that has rearranged, and may no longer end as it was cut.", "The remaining notes are on the crystal's structure and ground state.", "The crystal lies 13 meV per atom above another structure of this formula, a measured one (COD 1518033) in space group P3_121."]}, "run_times": {"this_property": ["The learned potential PET-OMat, first guess at the structure, which DFT may not use (12 atoms): 10 s on 4 vCPUs (AMD EPYC).", "The learned potential PET-OMat, screening and relaxations of candidate slabs, 3 runs (at most 128 atoms): from 98 s (1 face) to 8.1 min (12 faces) on 16 vCPUs, summing to 12 min.", "r²SCAN relaxation in a fixed cell, 6 runs (cell with vacuum): from 32 s (60 atoms, 6 k-points, 6 steps) to 65 s (72 atoms, 9 k-points, 9 steps) on 16 vCPUs (AMD EPYC), summing to 4.5 min.", "r²SCAN single point, 7 runs (cell with vacuum): from 13 s (36 atoms, 15 k-points) to 32 s (60 atoms, 15 k-points) on 16 vCPUs (AMD EPYC), summing to 2.5 min.", "r²SCAN single point, 5 runs: from 8 s (12 atoms, 75 k-points) to 26 s (48 atoms, 4 k-points, cell with vacuum) on 4 vCPUs (AMD EPYC), summing to 84 s.", "r²SCAN single point with band energies, 3 runs (cell with vacuum): from 61 s (72 atoms, 9 k-points, bands at 16 k-points) to 66 s (84 atoms, 6 k-points, bands at 14 k-points) on 16 vCPUs (AMD EPYC), summing to 3.2 min.", "r²SCAN single point with band energies, 2 runs (12 atoms, bands at 1 k-point): 6 s (32 k-points) and 7 s (45 k-points) on 4 vCPUs (AMD EPYC).", "HSE06 single point with band energies (12 atoms, 32 k-points, bands at 1 k-point): 25 s on 16 vCPUs (Intel Xeon).", "HSE06 single point, 3 runs (cell with vacuum): from 53 s (36 atoms, 6 k-points) to 84 s (60 atoms, 4 k-points) on 16 vCPUs (AMD EPYC), summing to 3.2 min.", "Together these used 7.0 vCPU-hours.", "These runs were for 3 cuts of its faces together."]}}